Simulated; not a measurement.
{"formula": "Ca2Mg6Sn3", "space_group": "P-62m", "property": "optical response and colour of a metal", "method": {"name": "r²SCAN", "program": "dft", "known_error": "In our tests on 21 metals, its reflectance near 633 nm missed the measured one by 4 percentage points in the median, but by 19 to 28 in copper, TiN and AuAl₂, and in an earlier test by 38 in VN."}, "notes": ["The spectrum is that of independent particles, without local fields or spin–orbit coupling. The free electrons' damping isn't calculated, but taken as 0.1 eV. The transitions between bands are smeared by 0.1 eV, and their lifetimes, which would smooth peaks and dips, are left out.", "A reflectance is a flat surface's at normal incidence, and the colour is that of its mirror reflection in daylight. They and ε are means over polarisations. The film is free-standing and has that mean ε, and the sunlight is AM1.5G. The sphere is far smaller than the wavelength, and a value for a range is a mean over photon energy.", "The lowest plasmon is taken as the first energy at which ε₁ rises through zero with an ε₂ under 2, or under 5 if that zero is sharp. The strongest peak of energy loss can lie far higher. Over 8 eV ε₁ often grazes zero, so the plasmon can be many eV wide, and another zero could have counted. Its energy hasn't been tested against measurement."], "values": {"unscreened_plasma_energy_of_free_electrons_eV": 2.6, "least_unscreened_plasma_energy_over_polarisations_eV": 2.07, "polarisation_of_plasmon_and_onset": "along c", "lowest_plasmon_eV": 11.88, "interband_onset_eV": null, "reflectance_percent": {"450 nm": 62, "550 nm": 56, "633 nm": 54, "650 nm": 53}, "permittivity_at_633_nm": {"ε1": 8.7, "ε2": 26}, "interband_ε2": {"0.5 eV": 28, "0.75 eV": 24, "1 eV": 10, "1.25 eV": 14, "1.5 eV": 25, "2 eV": 26, "3 eV": 17, "5 eV": 3.9}, "colour_CIELAB": {"L*": 79, "a*": 0, "b*": -6, "C*": 6}, "sunlight_absorbed_by_an_opaque_piece_percent": 46, "daylight_through_a_10_nm_film_percent": 17, "width_of_hyperbolic_range_eV": 0.0, "absorption_of_a_small_sphere_in_water_um2_per_um3": {"400 to 700 nm": 11, "700 to 1350 nm": 3.9}, "mean_interband_ε2_from_800_to_2500_nm": 20}, "structure": {"cell": {"a": 8.549, "c": 4.677}, "sites": [["Ca", "2c", "1/3", "2/3", 0], ["Mg", "3f", 0.2009, 0, 0], ["Mg", "3g", 0.7151, 0, 0.5], ["Sn", "3g", 0.3837, 0, 0.5]], "relaxed_in": "r²SCAN", "starting_structure": "a calculated one from the Alexandria database"}, "ground_state": {"method": "r²SCAN", "program": "dft", "energy_above_hull_meV_per_atom": 108, "magnetic_order": "none"}, "notes_on_the_results": {"notes": ["The free electrons' plasma energy is 2.60 eV (2.1 across c and 3.4 along c). The plasmon is given for light polarised along c, where the crystal conducts best. That polarisation's ε₁ first rises through zero at 0.80 eV, but with an ε₂ of 15 that is too damped to count as a plasmon. The lowest zero that is sharp, or has little loss, is the plasmon at 11.88 eV.", "Up to 8 eV, the mean ε₂ of the transitions between bands has local peaks of 36 at 0.6 eV and 26 at 2.0 eV. For light polarised along c, the ε₂ of the transitions between bands is already over 1 at 0.3 eV, the lowest energy that is looked at, so no onset is given. A clear window, in which it stays under 1 just above the plasmon, is looked for only where the plasmon lies under 5 eV.", "At 633 nm, depending on the polarisation, it reflects 57% across c and 47% along c, a contrast of 10 points.", "The absorption of a small sphere of it in water has no strong, clear peak between 0.5 and 5 eV, but rises to 130 μm² per μm³ by 5 eV. The sphere's plasmon needs ε₁ near −3.5 and a small ε₂.", "From 0.31 eV to 0.70 eV, ε₁ is negative for one polarisation and positive for another, and that is the widest of several such stretches. But to count as hyperbolic it has to be larger in size than ε₂ in both, and no such range is 0.05 eV wide. Within that stretch it comes nearest at 0.44 eV, where ε is 25 + 32i across c and −24 + 24i along c."]}, "run_times": {"this_property": ["r²SCAN single point with independent-particle optics (11 atoms, 225 k-points, 154 bands, k·p interpolation between the k-points): 3.2 min on 4 vCPUs (Intel Xeon)."]}}